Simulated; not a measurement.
{"material": "amorphous Hf₀.₇Nd₀.₃O₁.₈₅ on 4H-SiC", "family": "amorphous insulators on GaN and silicon carbide", "design": {"channel": "4H-SiC", "host": "Hf", "guest": "Nd", "share": 0.3, "nitrogen": 0}, "what": "one periodic stack of amorphous Hf₀.₇Nd₀.₃O₁.₈₅ and 4H-SiC(0001), with two interfaces", "formula": "Hf23Nd10C120H24O73Si120", "method": "Quenched from the melt with the learned potential PET-MAD, and partly relaxed in r²SCAN (our DFT code) with the channel's inner planes held. The barriers use this stack's line-up, HSE06 edges for the channel, and dielectric-dependent PBE0 edges for the vibrating glass. The channel is two mirrored halves, whose backs are capped with hydrogen and face each other across a gap.", "check_against_measurements": {"summary": "Barriers for holes were compared with 18 photoemission values from three groups, mostly of simple oxides on GaN. A change of insulator within one group's values was 0.63 eV off, against 1.03 eV for predicting no change, but among the metal oxides alone it was hardly better than predicting no change. Barriers for electrons failed the same check (1.6 eV off, no better than no change), and oxynitrides, the interface's own dipole and the other properties are unchecked.", "properties": {"barrier for holes": {"bar": "missed, with an error in a change of 0.63 eV, where 0.5 was allowed and predicting no change gives 1.03", "least_change_taken_as_resolved": "0.65 eV"}}, "failed": {"barrier for electrons": "an error in a change of 1.63 eV, against a bar of 0.50 and 1.60 for predicting no change"}}, "known_limit": "Against 12 measured cases on GaN and SiC, ten of this method's conduction edges were within about 0.8 eV, as often high as low. MgO's was about 3 eV too low, and that of an oxide of Al and Ti 1.5 eV too high. So a change in the barrier for electrons between insulators was no better than predicting none. Where our DFT code holds a lanthanide's 4f shell in the core, it uses pslibrary's PAW files with an added f projector. That projector was set by agreement with VASP, so a repeat in VASP isn't wholly independent.", "caveats": ["The learned potential treated Nd as La. DFT has Nd with its 4f shell in the core, so the edges leave out any 4f levels.", "By our own rule, a cell is partly crystallised if its cations' strongest Bragg peak is over half a perfect crystal's. Glassy ones have 0.15 to 0.4 of it, and some lie between.", "The hybrid's gaps of these glasses can miss those of real films by about 2 eV either way. Silica's is 9.9 eV against a measured 8.9 (Afanas'ev and Stesmans, 2000), and MgO's barriers on GaN are 2.3 eV for holes and 0.1 for electrons, against a measured 1.2 and 2.8 (Supardan and colleagues, 2019)."], "against_photoemission": "This very pair wasn't compared. In the check's HfO₂ on 4H-SiC, the insulator's conduction edge over the channel's valence edge is 0.23 eV above one group's measured value, and the barrier for holes is 0.57 eV above one group's measured value. This design may miss by another amount.", "quench_ps": 13.8, "partly_crystallised": false, "strongest_bragg_peak_of_the_cations": 0.401, "barriers_ev": {"electrons": 0.583, "holes": 2.122}, "r2scan_gap_at_one_k_point_ev": 0.59, "largest_force_left_ev_angstrom": 0.072, "structure_from_learned_potential": {"lattice_angstrom": [[9.228, 5.328, 0.0], [-9.228, 5.328, 0.0], [0.0, 0.0, 45.163]], "sites_fractional": [["Si", 0.9963, 0.5017, 0.6075], ["Si", 0.1627, 0.8365, 0.6064], ["Si", 0.9929, 0.0051, 0.6069], ["Si", 0.1683, 0.3375, 0.6092], ["Si", 0.3321, 0.6755, 0.6074], ["Si", 0.33, 0.1677, 0.6051], ["Si", 0.4988, 0.5029, 0.6069], ["Si", 0.6627, 0.8334, 0.6057], ["Si", 0.4986, 0.0049, 0.6061], ["Si", 0.6665, 0.3361, 0.6061], ["Si", 0.8287, 0.6691, 0.6061], ["Si", 0.8248, 0.1633, 0.6074], ["C", 0.1626, 0.6681, 0.5931], ["C", 0.331, 0.0014, 0.5921], ["C", 0.1637, 0.1692, 0.5931], ["C", 0.3318, 0.5055, 0.5937], ["C", 0.4985, 0.8382, 0.5924], ["C", 0.4985, 0.3348, 0.593], ["C", 0.664, 0.6681, 0.5919], ["C", 0.8279, 0.0011, 0.5918], ["C", 0.6642, 0.1695, 0.5922], ["C", 0.8315, 0.5025, 0.5923], ["C", 0.9964, 0.8375, 0.5933], ["C", 0.9967, 0.3328, 0.5949], ["Si", 0.1658, 0.6664, 0.5513], ["Si", 0.333, 0.0003, 0.5507], ["Si", 0.1665, 0.1672, 0.5512], ["Si", 0.3328, 0.5011, 0.5518], ["Si", 0.4997, 0.834, 0.551], ["Si", 0.4995, 0.3333, 0.551], ["Si", 0.6661, 0.6668, 0.5508], ["Si", 0.8324, 0.0003, 0.5508], ["Si", 0.6665, 0.167, 0.5508], ["Si", 0.8332, 0.5004, 0.551], ["Si", 0.9992, 0.8341, 0.5513], ["Si", 0.9996, 0.3331, 0.5521], ["C", 0.1667, 0.5, 0.5372], ["C", 0.3333, 0.8333, 0.5372], ["C", 0.1667, 1.0, 0.5372], ["C", 0.3333, 0.3333, 0.5372], ["C", 0.5, 0.6667, 0.5372], ["C", 0.5, 0.1667, 0.5372], ["C", 0.6667, 0.5, 0.5372], ["C", 0.8333, 0.8333, 0.5372], ["C", 0.6667, 1.0, 0.5372], ["C", 0.8333, 0.3333, 0.5372], ["C", 0.0, 0.6667, 0.5372], ["C", 0.0, 0.1667, 0.5372], ["Si", 0.1667, 0.5, 0.4953], ["Si", 0.3333, 0.8333, 0.4953], ["Si", 0.1667, 1.0, 0.4953], ["Si", 0.3333, 0.3333, 0.4953], ["Si", 0.5, 0.6667, 0.4953], ["Si", 0.5, 0.1667, 0.4953], ["Si", 0.6667, 0.5, 0.4953], ["Si", 0.8333, 0.8333, 0.4953], ["Si", 0.6667, 1.0, 0.4953], ["Si", 0.8333, 0.3333, 0.4953], ["Si", 0.0, 0.6667, 0.4953], ["Si", 0.0, 0.1667, 0.4953], ["C", 0.1667, 0.6667, 0.4813], ["C", 0.3333, 0.0, 0.4813], ["C", 0.1667, 0.1667, 0.4813], ["C", 0.3333, 0.5, 0.4813], ["C", 0.5, 0.8333, 0.4813], ["C", 0.5, 0.3333, 0.4813], ["C", 0.6667, 0.6667, 0.4813], ["C", 0.8333, 0.0, 0.4813], ["C", 0.6667, 0.1667, 0.4813], ["C", 0.8333, 0.5, 0.4813], ["C", 0.0, 0.8333, 0.4813], ["C", 0.0, 0.3333, 0.4813], ["Si", 0.1667, 0.6667, 0.4395], ["Si", 0.3333, 0.0, 0.4395], ["Si", 0.1667, 0.1667, 0.4395], ["Si", 0.3333, 0.5, 0.4395], ["Si", 0.5, 0.8333, 0.4395], ["Si", 0.5, 0.3333, 0.4395], ["Si", 0.6667, 0.6667, 0.4395], ["Si", 0.8333, 0.0, 0.4395], ["Si", 0.6667, 0.1667, 0.4395], ["Si", 0.8333, 0.5, 0.4395], ["Si", 0.0, 0.8333, 0.4395], ["Si", 0.0, 0.3333, 0.4395], ["C", 1.0, 0.5, 0.4257], ["C", 0.1667, 0.8333, 0.4257], ["C", 0.0, 0.0, 0.4257], ["C", 0.1667, 0.3333, 0.4257], ["C", 0.3333, 0.6667, 0.4257], ["C", 0.3333, 0.1667, 0.4257], ["C", 0.5, 0.5, 0.4257], ["C", 0.6667, 0.8333, 0.4257], ["C", 0.5, 1.0, 0.4257], ["C", 0.6667, 0.3333, 0.4257], ["C", 0.8333, 0.6667, 0.4257], ["C", 0.8333, 0.1667, 0.4257], ["Si", 1.0, 0.5, 0.3838], ["Si", 0.1667, 0.8333, 0.3838], ["Si", 0.0, 0.0, 0.3838], ["Si", 0.1667, 0.3333, 0.3838], ["Si", 0.3333, 0.6667, 0.3838], ["Si", 0.3333, 0.1667, 0.3838], ["Si", 0.5, 0.5, 0.3838], ["Si", 0.6667, 0.8333, 0.3838], ["Si", 0.5, 1.0, 0.3838], ["Si", 0.6667, 0.3333, 0.3838], ["Si", 0.8333, 0.6667, 0.3838], ["Si", 0.8333, 0.1667, 0.3838], ["C", 0.1667, 0.6667, 0.3698], ["C", 0.3333, 0.0, 0.3698], ["C", 0.1667, 0.1667, 0.3698], ["C", 0.3333, 0.5, 0.3698], ["C", 0.5, 0.8333, 0.3698], ["C", 0.5, 0.3333, 0.3698], ["C", 0.6667, 0.6667, 0.3698], ["C", 0.8333, 0.0, 0.3698], ["C", 0.6667, 0.1667, 0.3698], ["C", 0.8333, 0.5, 0.3698], ["C", 0.0, 0.8333, 0.3698], ["C", 0.0, 0.3333, 0.3698], ["H", 0.1667, 0.6667, 0.3461], ["H", 0.3333, 0.0, 0.3461], ["H", 0.1667, 0.1667, 0.3461], ["H", 0.3333, 0.5, 0.3461], ["H", 0.5, 0.8333, 0.3461], ["H", 0.5, 0.3333, 0.3461], ["H", 0.6667, 0.6667, 0.3461], ["H", 0.8333, 0.0, 0.3461], ["H", 0.6667, 0.1667, 0.3461], ["H", 0.8333, 0.5, 0.3461], ["H", 0.0, 0.8333, 0.3461], ["H", 0.0, 0.3333, 0.3461], ["Si", 0.002, 0.5082, 0.0], ["Si", 0.1671, 0.8386, 0.0016], ["Si", 0.0033, 0.0032, 0.9986], ["Si", 0.1739, 0.3422, 0.9986], ["Si", 0.3326, 0.6749, 0.0011], ["Si", 0.3375, 0.1682, 0.9973], ["Si", 0.5055, 0.5008, 0.9995], ["Si", 0.6642, 0.8311, 0.9984], ["Si", 0.508, 0.0026, 0.0011], ["Si", 0.668, 0.335, 0.9981], ["Si", 0.8348, 0.672, 0.9999], ["Si", 0.8405, 0.1725, 0.9981], ["C", 0.1658, 0.6704, 0.015], ["C", 0.3385, 0.0042, 0.0135], ["C", 0.1716, 0.1716, 0.0118], ["C", 0.3385, 0.5068, 0.0131], ["C", 0.5025, 0.8353, 0.0145], ["C", 0.5018, 0.3325, 0.013], ["C", 0.6683, 0.669, 0.0139], ["C", 0.8338, 0.0018, 0.0122], ["C", 0.6736, 0.1726, 0.0132], ["C", 0.8328, 0.5021, 0.0131], ["C", 0.0003, 0.8376, 0.0144], ["C", 0.0046, 0.3397, 0.0128], ["Si", 0.1662, 0.6669, 0.0563], ["Si", 0.3344, 0.0013, 0.0555], ["Si", 0.1679, 0.1676, 0.0547], ["Si", 0.3342, 0.501, 0.0553], ["Si", 0.5007, 0.8335, 0.056], ["Si", 0.5002, 0.3327, 0.0552], ["Si", 0.6669, 0.6673, 0.0555], ["Si", 0.8332, 0.0002, 0.0548], ["Si", 0.6684, 0.1682, 0.0554], ["Si", 0.8327, 0.4999, 0.0554], ["Si", 0.9995, 0.8341, 0.0558], ["Si", 0.0007, 0.3342, 0.0552], ["C", 0.1667, 0.5, 0.0696], ["C", 0.3333, 0.8333, 0.0696], ["C", 0.1667, 1.0, 0.0696], ["C", 0.3333, 0.3333, 0.0696], ["C", 0.5, 0.6667, 0.0696], ["C", 0.5, 0.1667, 0.0696], ["C", 0.6667, 0.5, 0.0696], ["C", 0.8333, 0.8333, 0.0696], ["C", 0.6667, 1.0, 0.0696], ["C", 0.8333, 0.3333, 0.0696], ["C", 0.0, 0.6667, 0.0696], ["C", 0.0, 0.1667, 0.0696], ["Si", 0.1667, 0.5, 0.1115], ["Si", 0.3333, 0.8333, 0.1115], ["Si", 0.1667, 1.0, 0.1115], ["Si", 0.3333, 0.3333, 0.1115], ["Si", 0.5, 0.6667, 0.1115], ["Si", 0.5, 0.1667, 0.1115], ["Si", 0.6667, 0.5, 0.1115], ["Si", 0.8333, 0.8333, 0.1115], ["Si", 0.6667, 1.0, 0.1115], ["Si", 0.8333, 0.3333, 0.1115], ["Si", 0.0, 0.6667, 0.1115], ["Si", 0.0, 0.1667, 0.1115], ["C", 0.1667, 0.6667, 0.1255], ["C", 0.3333, 0.0, 0.1255], ["C", 0.1667, 0.1667, 0.1255], ["C", 0.3333, 0.5, 0.1255], ["C", 0.5, 0.8333, 0.1255], ["C", 0.5, 0.3333, 0.1255], ["C", 0.6667, 0.6667, 0.1255], ["C", 0.8333, 0.0, 0.1255], ["C", 0.6667, 0.1667, 0.1255], ["C", 0.8333, 0.5, 0.1255], ["C", 0.0, 0.8333, 0.1255], ["C", 0.0, 0.3333, 0.1255], ["Si", 0.1667, 0.6667, 0.1673], ["Si", 0.3333, 0.0, 0.1673], ["Si", 0.1667, 0.1667, 0.1673], ["Si", 0.3333, 0.5, 0.1673], ["Si", 0.5, 0.8333, 0.1673], ["Si", 0.5, 0.3333, 0.1673], ["Si", 0.6667, 0.6667, 0.1673], ["Si", 0.8333, 0.0, 0.1673], ["Si", 0.6667, 0.1667, 0.1673], ["Si", 0.8333, 0.5, 0.1673], ["Si", 0.0, 0.8333, 0.1673], ["Si", 0.0, 0.3333, 0.1673], ["C", 1.0, 0.5, 0.1811], ["C", 0.1667, 0.8333, 0.1811], ["C", 0.0, 0.0, 0.1811], ["C", 0.1667, 0.3333, 0.1811], ["C", 0.3333, 0.6667, 0.1811], ["C", 0.3333, 0.1667, 0.1811], ["C", 0.5, 0.5, 0.1811], ["C", 0.6667, 0.8333, 0.1811], ["C", 0.5, 1.0, 0.1811], ["C", 0.6667, 0.3333, 0.1811], ["C", 0.8333, 0.6667, 0.1811], ["C", 0.8333, 0.1667, 0.1811], ["Si", 1.0, 0.5, 0.223], ["Si", 0.1667, 0.8333, 0.223], ["Si", 0.0, 0.0, 0.223], ["Si", 0.1667, 0.3333, 0.223], ["Si", 0.3333, 0.6667, 0.223], ["Si", 0.3333, 0.1667, 0.223], ["Si", 0.5, 0.5, 0.223], ["Si", 0.6667, 0.8333, 0.223], ["Si", 0.5, 1.0, 0.223], ["Si", 0.6667, 0.3333, 0.223], ["Si", 0.8333, 0.6667, 0.223], ["Si", 0.8333, 0.1667, 0.223], ["C", 0.1667, 0.6667, 0.237], ["C", 0.3333, 0.0, 0.237], ["C", 0.1667, 0.1667, 0.237], ["C", 0.3333, 0.5, 0.237], ["C", 0.5, 0.8333, 0.237], ["C", 0.5, 0.3333, 0.237], ["C", 0.6667, 0.6667, 0.237], ["C", 0.8333, 0.0, 0.237], ["C", 0.6667, 0.1667, 0.237], ["C", 0.8333, 0.5, 0.237], ["C", 0.0, 0.8333, 0.237], ["C", 0.0, 0.3333, 0.237], ["H", 0.1667, 0.6667, 0.2607], ["H", 0.3333, 0.0, 0.2607], ["H", 0.1667, 0.1667, 0.2607], ["H", 0.3333, 0.5, 0.2607], ["H", 0.5, 0.8333, 0.2607], ["H", 0.5, 0.3333, 0.2607], ["H", 0.6667, 0.6667, 0.2607], ["H", 0.8333, 0.0, 0.2607], ["H", 0.6667, 0.1667, 0.2607], ["H", 0.8333, 0.5, 0.2607], ["H", 0.0, 0.8333, 0.2607], ["H", 0.0, 0.3333, 0.2607], ["O", 0.004, 0.0013, 0.9626], ["O", 0.2973, 0.3601, 0.8016], ["Hf", 0.0241, 0.8549, 0.721], ["O", 0.9197, 0.9183, 0.6933], ["O", 0.5862, 0.7127, 0.7846], ["O", 0.3981, 0.428, 0.8878], ["Nd", 0.0127, 0.6042, 0.801], ["O", 0.7424, 0.0514, 0.87], ["Nd", 0.216, 0.1919, 0.8872], ["O", 0.6816, 0.2056, 0.76], ["O", 0.9703, 0.6553, 0.7014], ["O", 0.3261, 0.1674, 0.8418], ["O", 0.0363, 0.2588, 0.7722], ["Nd", 0.1811, 0.1616, 0.6773], ["O", 0.7793, 0.7638, 0.8524], ["O", 0.435, 0.1038, 0.7951], ["O", 0.4954, 0.017, 0.6426], ["O", 0.8748, 0.27, 0.8171], ["O", 0.3392, 0.3696, 0.7008], ["O", 0.9849, 0.9523, 0.8834], ["O", 0.3216, 0.6921, 0.9651], ["O", 0.1622, 0.84, 0.966], ["O", 0.6661, 0.3313, 0.9603], ["Nd", 0.2829, 0.3699, 0.7483], ["Hf", 0.5866, 0.5831, 0.8725], ["O", 0.5001, 0.3451, 0.7641], ["O", 0.7978, 0.1481, 0.6979], ["O", 0.0048, 0.6912, 0.9113], ["O", 0.5113, 0.4931, 0.9639], ["O", 0.0674, 0.1927, 0.8467], ["Nd", 0.4215, 0.5888, 0.934], ["O", 0.1333, 0.783, 0.7475], ["O", 0.7785, 0.5695, 0.7841], ["Hf", 0.3988, 0.7416, 0.7922], ["O", 0.2606, 0.5937, 0.759], ["O", 0.5333, 0.0102, 0.9651], ["O", 0.6251, 0.8315, 0.7002], ["O", 0.9766, 0.0225, 0.6421], ["O", 0.2776, 0.7092, 0.699], ["Hf", 0.1197, 0.5952, 0.7288], ["O", 0.1732, 0.8482, 0.6419], ["O", 0.1854, 0.5491, 0.9159], ["O", 0.1667, 0.0612, 0.7892], ["O", 0.002, 0.5225, 0.9627], ["Nd", 0.3801, 0.0018, 0.7469], ["Hf", 0.1063, 0.3402, 0.8149], ["Nd", 0.8414, 0.9777, 0.9314], ["Hf", 0.9857, 0.7565, 0.8692], ["O", 0.2635, 0.8209, 0.7975], ["Nd", 0.4838, 0.92, 0.874], ["O", 0.5466, 0.7364, 0.8883], ["O", 0.8095, 0.0342, 0.749], ["O", 0.6794, 0.3376, 0.6426], ["Hf", 0.6954, 0.4632, 0.7458], ["O", 0.8744, 0.8322, 0.7563], ["O", 0.5603, 0.1565, 0.8961], ["O", 0.8312, 0.6667, 0.9637], ["O", 0.1825, 0.3359, 0.6445], ["Hf", 0.7567, 0.7176, 0.8075], ["O", 0.8616, 0.1843, 0.9614], ["O", 0.6508, 0.6083, 0.7292], ["O", 0.6613, 0.8297, 0.6417], ["O", 0.8689, 0.384, 0.9144], ["O", 0.6508, 0.8187, 0.9621], ["Hf", 0.1864, 0.7269, 0.9352], ["O", 0.6335, 0.2868, 0.827], ["Hf", 0.2305, 0.9706, 0.8194], ["O", 0.7136, 0.5422, 0.8985], ["O", 0.8472, 0.9519, 0.8085], ["Hf", 0.9876, 0.0398, 0.7719], ["Hf", 0.6679, 0.8176, 0.7432], ["O", 0.2129, 0.9531, 0.697], ["Hf", 0.8772, 0.2514, 0.739], ["O", 0.1826, 0.3641, 0.9624], ["Hf", 0.878, 0.0017, 0.8524], ["Hf", 0.7917, 0.9694, 0.6726], ["Hf", 0.6518, 0.142, 0.8026], ["Hf", 0.6555, 0.1819, 0.6747], ["O", 0.7161, 0.3693, 0.6998], ["O", 0.9824, 0.5042, 0.6438], ["O", 0.2041, 0.5534, 0.8177], ["Nd", 0.7877, 0.3211, 0.8677], ["O", 0.4984, 0.8655, 0.7561], ["O", 0.3409, 0.7049, 0.643], ["O", 0.5074, 0.5039, 0.6421], ["O", 0.7898, 0.1382, 0.6432], ["O", 0.4858, 0.0427, 0.6976], ["Hf", 0.4854, 0.1164, 0.9377], ["Hf", 0.4592, 0.3109, 0.811], ["O", 0.9117, 0.4647, 0.75], ["O", 0.0232, 0.2117, 0.908], ["Hf", 0.0272, 0.3594, 0.9347], ["O", 0.5801, 0.5239, 0.8291], ["O", 0.8227, 0.6613, 0.6422], ["Nd", 0.4375, 0.5977, 0.6779], ["O", 0.5392, 0.9314, 0.8191], ["O", 0.3515, 0.1625, 0.9602], ["O", 0.9231, 0.5646, 0.85], ["O", 0.9989, 0.8078, 0.8191], ["Hf", 0.3211, 0.8723, 0.6721], ["O", 0.3523, 0.9063, 0.9175], ["Hf", 0.8473, 0.5315, 0.6688], ["O", 0.068, 0.3886, 0.7179], ["O", 0.1136, 0.0871, 0.7332], ["O", 0.1982, 0.8698, 0.8603], ["Hf", 0.8155, 0.522, 0.9346]]}, "structure_after_r2scan": {"lattice_angstrom": [[9.228, 5.328, 0.0], [-9.228, 5.328, 0.0], [0.0, 0.0, 45.163]], "sites_fractional": [["Si", 0.9959, 0.498, 0.6081], ["Si", 0.1611, 0.8329, 0.6069], ["Si", 0.9913, 0.9994, 0.6081], ["Si", 0.1693, 0.3353, 0.6108], ["Si", 0.3313, 0.6718, 0.6078], ["Si", 0.3305, 0.1655, 0.5985], ["Si", 0.4991, 0.501, 0.6076], ["Si", 0.6617, 0.8294, 0.606], ["Si", 0.4987, 0.0011, 0.6064], ["Si", 0.6661, 0.3305, 0.6066], ["Si", 0.8281, 0.6655, 0.607], ["Si", 0.8246, 0.159, 0.6083], ["C", 0.1621, 0.6657, 0.5936], ["C", 0.3306, 0.9982, 0.5923], ["C", 0.163, 0.1658, 0.594], ["C", 0.3315, 0.5022, 0.5944], ["C", 0.4975, 0.8349, 0.5927], ["C", 0.4992, 0.3327, 0.5931], ["C", 0.6639, 0.6649, 0.5923], ["C", 0.8284, 0.9979, 0.5925], ["C", 0.6641, 0.1658, 0.5926], ["C", 0.8304, 0.4988, 0.593], ["C", 0.9958, 0.8341, 0.5939], ["C", 0.9974, 0.3296, 0.5958], ["Si", 0.1653, 0.6657, 0.5516], ["Si", 0.333, 0.9989, 0.55], ["Si", 0.1651, 0.1665, 0.5508], ["Si", 0.3327, 0.5011, 0.5521], ["Si", 0.4999, 0.8336, 0.5512], ["Si", 0.5008, 0.334, 0.5504], ["Si", 0.6662, 0.6666, 0.5511], ["Si", 0.8322, 0.9993, 0.5512], ["Si", 0.667, 0.1663, 0.551], ["Si", 0.8331, 0.4997, 0.5513], ["Si", 0.9984, 0.833, 0.5516], ["Si", 0.9998, 0.3328, 0.5525], ["C", 0.1667, 0.5, 0.5372], ["C", 0.3333, 0.8333, 0.5372], ["C", 0.1667, 1.0, 0.5372], ["C", 0.3333, 0.3333, 0.5372], ["C", 0.5, 0.6667, 0.5372], ["C", 0.5, 0.1667, 0.5372], ["C", 0.6667, 0.5, 0.5372], ["C", 0.8333, 0.8333, 0.5372], ["C", 0.6667, 1.0, 0.5372], ["C", 0.8333, 0.3333, 0.5372], ["C", 0.0, 0.6667, 0.5372], ["C", 0.0, 0.1667, 0.5372], ["Si", 0.1667, 0.5, 0.4953], ["Si", 0.3333, 0.8333, 0.4953], ["Si", 0.1667, 1.0, 0.4953], ["Si", 0.3333, 0.3333, 0.4953], ["Si", 0.5, 0.6667, 0.4953], ["Si", 0.5, 0.1667, 0.4953], ["Si", 0.6667, 0.5, 0.4953], ["Si", 0.8333, 0.8333, 0.4953], ["Si", 0.6667, 1.0, 0.4953], ["Si", 0.8333, 0.3333, 0.4953], ["Si", 0.0, 0.6667, 0.4953], ["Si", 0.0, 0.1667, 0.4953], ["C", 0.1667, 0.6667, 0.4813], ["C", 0.3333, 0.0, 0.4813], ["C", 0.1667, 0.1667, 0.4813], ["C", 0.3333, 0.5, 0.4813], ["C", 0.5, 0.8333, 0.4813], ["C", 0.5, 0.3333, 0.4813], ["C", 0.6667, 0.6667, 0.4813], ["C", 0.8333, 0.0, 0.4813], ["C", 0.6667, 0.1667, 0.4813], ["C", 0.8333, 0.5, 0.4813], ["C", 0.0, 0.8333, 0.4813], ["C", 0.0, 0.3333, 0.4813], ["Si", 0.1667, 0.6667, 0.4395], ["Si", 0.3333, 0.0, 0.4395], ["Si", 0.1667, 0.1667, 0.4395], ["Si", 0.3333, 0.5, 0.4395], ["Si", 0.5, 0.8333, 0.4395], ["Si", 0.5, 0.3333, 0.4395], ["Si", 0.6667, 0.6667, 0.4395], ["Si", 0.8333, 0.0, 0.4395], ["Si", 0.6667, 0.1667, 0.4395], ["Si", 0.8333, 0.5, 0.4395], ["Si", 0.0, 0.8333, 0.4395], ["Si", 0.0, 0.3333, 0.4395], ["C", 1.0, 0.5, 0.4257], ["C", 0.1667, 0.8333, 0.4257], ["C", 0.0, 0.0, 0.4257], ["C", 0.1667, 0.3333, 0.4257], ["C", 0.3333, 0.6667, 0.4257], ["C", 0.3333, 0.1667, 0.4257], ["C", 0.5, 0.5, 0.4257], ["C", 0.6667, 0.8333, 0.4257], ["C", 0.5, 1.0, 0.4257], ["C", 0.6667, 0.3333, 0.4257], ["C", 0.8333, 0.6667, 0.4257], ["C", 0.8333, 0.1667, 0.4257], ["Si", 1.0, 0.5, 0.3838], ["Si", 0.1667, 0.8333, 0.3838], ["Si", 0.0, 0.0, 0.3838], ["Si", 0.1667, 0.3333, 0.3838], ["Si", 0.3333, 0.6667, 0.3838], ["Si", 0.3333, 0.1667, 0.3838], ["Si", 0.5, 0.5, 0.3838], ["Si", 0.6667, 0.8333, 0.3838], ["Si", 0.5, 1.0, 0.3838], ["Si", 0.6667, 0.3333, 0.3838], ["Si", 0.8333, 0.6667, 0.3838], ["Si", 0.8333, 0.1667, 0.3838], ["C", 0.1667, 0.6667, 0.3698], ["C", 0.3333, 0.0, 0.3698], ["C", 0.1667, 0.1667, 0.3698], ["C", 0.3333, 0.5, 0.3698], ["C", 0.5, 0.8333, 0.3698], ["C", 0.5, 0.3333, 0.3698], ["C", 0.6667, 0.6667, 0.3698], ["C", 0.8333, 0.0, 0.3698], ["C", 0.6667, 0.1667, 0.3698], ["C", 0.8333, 0.5, 0.3698], ["C", 0.0, 0.8333, 0.3698], ["C", 0.0, 0.3333, 0.3698], ["H", 0.1667, 0.6667, 0.3461], ["H", 0.3333, 0.0, 0.3461], ["H", 0.1667, 0.1667, 0.3461], ["H", 0.3333, 0.5, 0.3461], ["H", 0.5, 0.8333, 0.3461], ["H", 0.5, 0.3333, 0.3461], ["H", 0.6667, 0.6667, 0.3461], ["H", 0.8333, 0.0, 0.3461], ["H", 0.6667, 0.1667, 0.3461], ["H", 0.8333, 0.5, 0.3461], ["H", 0.0, 0.8333, 0.3461], ["H", 0.0, 0.3333, 0.3461], ["Si", 0.0018, 0.5033, 0.0003], ["Si", 0.1669, 0.8341, 0.0016], ["Si", 0.0031, 0.9991, 0.9988], ["Si", 0.1741, 0.3389, 0.9992], ["Si", 0.3336, 0.6709, 0.0012], ["Si", 0.3376, 0.1645, 0.9977], ["Si", 0.505, 0.498, 0.9999], ["Si", 0.6653, 0.8289, 0.9986], ["Si", 0.5067, 0.999, 0.0017], ["Si", 0.6674, 0.3311, 0.9987], ["Si", 0.8347, 0.6674, 1.0], ["Si", 0.8401, 0.1675, 0.9985], ["C", 0.1663, 0.6668, 0.0149], ["C", 0.3375, 0.0004, 0.0137], ["C", 0.1714, 0.1684, 0.0119], ["C", 0.3385, 0.5037, 0.0136], ["C", 0.5027, 0.8326, 0.0145], ["C", 0.5017, 0.3298, 0.0133], ["C", 0.6688, 0.6664, 0.0139], ["C", 0.8343, 0.9987, 0.0126], ["C", 0.6732, 0.1688, 0.0133], ["C", 0.8331, 0.4985, 0.0133], ["C", 0.0005, 0.8337, 0.0143], ["C", 0.0041, 0.3357, 0.013], ["Si", 0.1662, 0.6662, 0.0562], ["Si", 0.3341, 0.0006, 0.0556], ["Si", 0.1679, 0.167, 0.0547], ["Si", 0.3343, 0.5007, 0.0554], ["Si", 0.5007, 0.8329, 0.0559], ["Si", 0.5001, 0.3321, 0.0552], ["Si", 0.6671, 0.667, 0.0554], ["Si", 0.8331, 0.9994, 0.0549], ["Si", 0.6684, 0.1676, 0.0554], ["Si", 0.8327, 0.4992, 0.0554], ["Si", 0.9994, 0.8333, 0.0557], ["Si", 0.0005, 0.3336, 0.0552], ["C", 0.1667, 0.5, 0.0696], ["C", 0.3333, 0.8333, 0.0696], ["C", 0.1667, 1.0, 0.0696], ["C", 0.3333, 0.3333, 0.0696], ["C", 0.5, 0.6667, 0.0696], ["C", 0.5, 0.1667, 0.0696], ["C", 0.6667, 0.5, 0.0696], ["C", 0.8333, 0.8333, 0.0696], ["C", 0.6667, 1.0, 0.0696], ["C", 0.8333, 0.3333, 0.0696], ["C", 0.0, 0.6667, 0.0696], ["C", 0.0, 0.1667, 0.0696], ["Si", 0.1667, 0.5, 0.1115], ["Si", 0.3333, 0.8333, 0.1115], ["Si", 0.1667, 1.0, 0.1115], ["Si", 0.3333, 0.3333, 0.1115], ["Si", 0.5, 0.6667, 0.1115], ["Si", 0.5, 0.1667, 0.1115], ["Si", 0.6667, 0.5, 0.1115], ["Si", 0.8333, 0.8333, 0.1115], ["Si", 0.6667, 1.0, 0.1115], ["Si", 0.8333, 0.3333, 0.1115], ["Si", 0.0, 0.6667, 0.1115], ["Si", 0.0, 0.1667, 0.1115], ["C", 0.1667, 0.6667, 0.1255], ["C", 0.3333, 0.0, 0.1255], ["C", 0.1667, 0.1667, 0.1255], ["C", 0.3333, 0.5, 0.1255], ["C", 0.5, 0.8333, 0.1255], ["C", 0.5, 0.3333, 0.1255], ["C", 0.6667, 0.6667, 0.1255], ["C", 0.8333, 0.0, 0.1255], ["C", 0.6667, 0.1667, 0.1255], ["C", 0.8333, 0.5, 0.1255], ["C", 0.0, 0.8333, 0.1255], ["C", 0.0, 0.3333, 0.1255], ["Si", 0.1667, 0.6667, 0.1673], ["Si", 0.3333, 0.0, 0.1673], ["Si", 0.1667, 0.1667, 0.1673], ["Si", 0.3333, 0.5, 0.1673], ["Si", 0.5, 0.8333, 0.1673], ["Si", 0.5, 0.3333, 0.1673], ["Si", 0.6667, 0.6667, 0.1673], ["Si", 0.8333, 0.0, 0.1673], ["Si", 0.6667, 0.1667, 0.1673], ["Si", 0.8333, 0.5, 0.1673], ["Si", 0.0, 0.8333, 0.1673], ["Si", 0.0, 0.3333, 0.1673], ["C", 1.0, 0.5, 0.1811], ["C", 0.1667, 0.8333, 0.1811], ["C", 0.0, 0.0, 0.1811], ["C", 0.1667, 0.3333, 0.1811], ["C", 0.3333, 0.6667, 0.1811], ["C", 0.3333, 0.1667, 0.1811], ["C", 0.5, 0.5, 0.1811], ["C", 0.6667, 0.8333, 0.1811], ["C", 0.5, 1.0, 0.1811], ["C", 0.6667, 0.3333, 0.1811], ["C", 0.8333, 0.6667, 0.1811], ["C", 0.8333, 0.1667, 0.1811], ["Si", 1.0, 0.5, 0.223], ["Si", 0.1667, 0.8333, 0.223], ["Si", 0.0, 0.0, 0.223], ["Si", 0.1667, 0.3333, 0.223], ["Si", 0.3333, 0.6667, 0.223], ["Si", 0.3333, 0.1667, 0.223], ["Si", 0.5, 0.5, 0.223], ["Si", 0.6667, 0.8333, 0.223], ["Si", 0.5, 1.0, 0.223], ["Si", 0.6667, 0.3333, 0.223], ["Si", 0.8333, 0.6667, 0.223], ["Si", 0.8333, 0.1667, 0.223], ["C", 0.1667, 0.6667, 0.237], ["C", 0.3333, 0.0, 0.237], ["C", 0.1667, 0.1667, 0.237], ["C", 0.3333, 0.5, 0.237], ["C", 0.5, 0.8333, 0.237], ["C", 0.5, 0.3333, 0.237], ["C", 0.6667, 0.6667, 0.237], ["C", 0.8333, 0.0, 0.237], ["C", 0.6667, 0.1667, 0.237], ["C", 0.8333, 0.5, 0.237], ["C", 0.0, 0.8333, 0.237], ["C", 0.0, 0.3333, 0.237], ["H", 0.1667, 0.6667, 0.2607], ["H", 0.3333, 0.0, 0.2607], ["H", 0.1667, 0.1667, 0.2607], ["H", 0.3333, 0.5, 0.2607], ["H", 0.5, 0.8333, 0.2607], ["H", 0.5, 0.3333, 0.2607], ["H", 0.6667, 0.6667, 0.2607], ["H", 0.8333, 0.0, 0.2607], ["H", 0.6667, 0.1667, 0.2607], ["H", 0.8333, 0.5, 0.2607], ["H", 0.0, 0.8333, 0.2607], ["H", 0.0, 0.3333, 0.2607], ["O", 0.0031, 0.994, 0.963], ["O", 0.2897, 0.3289, 0.8035], ["Hf", 0.0165, 0.8196, 0.7202], ["O", 0.9227, 0.9123, 0.696], ["O", 0.5862, 0.6887, 0.7857], ["O", 0.3976, 0.4048, 0.8917], ["Nd", 0.0104, 0.5808, 0.8019], ["O", 0.7452, 0.0248, 0.8742], ["Nd", 0.2084, 0.1723, 0.8868], ["O", 0.6829, 0.191, 0.7612], ["O", 0.9602, 0.6288, 0.7015], ["O", 0.3194, 0.1374, 0.8424], ["O", 0.0299, 0.2363, 0.7733], ["Nd", 0.161, 0.1487, 0.6831], ["O", 0.7728, 0.7392, 0.8532], ["O", 0.4291, 0.0734, 0.7948], ["O", 0.4902, 0.0102, 0.643], ["O", 0.8616, 0.2278, 0.8195], ["O", 0.3375, 0.3613, 0.7019], ["O", 0.9866, 0.9308, 0.883], ["O", 0.3242, 0.6841, 0.965], ["O", 0.1626, 0.8304, 0.966], ["O", 0.6657, 0.323, 0.9607], ["Nd", 0.2795, 0.3432, 0.7502], ["Hf", 0.5799, 0.5601, 0.8738], ["O", 0.495, 0.3219, 0.7655], ["O", 0.7871, 0.1174, 0.699], ["O", 0.0062, 0.6775, 0.9117], ["O", 0.509, 0.4884, 0.9644], ["O", 0.0633, 0.1728, 0.8482], ["Nd", 0.4126, 0.5722, 0.9339], ["O", 0.1277, 0.755, 0.7475], ["O", 0.7762, 0.5395, 0.786], ["Hf", 0.3954, 0.7131, 0.7933], ["O", 0.2595, 0.5628, 0.7588], ["O", 0.529, 0.0054, 0.9655], ["O", 0.6208, 0.7967, 0.7006], ["O", 0.978, 0.0142, 0.6437], ["O", 0.2729, 0.6929, 0.6997], ["Hf", 0.1182, 0.5649, 0.7294], ["O", 0.1763, 0.8507, 0.6425], ["O", 0.1861, 0.5388, 0.9163], ["O", 0.1578, 0.026, 0.7893], ["O", 0.0009, 0.5124, 0.9629], ["Nd", 0.3702, 0.961, 0.7475], ["Hf", 0.1, 0.3132, 0.8154], ["Nd", 0.8419, 0.9731, 0.9322], ["Hf", 0.9841, 0.7282, 0.8693], ["O", 0.2589, 0.7904, 0.7972], ["Nd", 0.4865, 0.9028, 0.8762], ["O", 0.5371, 0.7124, 0.8899], ["O", 0.8005, 0.0071, 0.7508], ["O", 0.6736, 0.3258, 0.6434], ["Hf", 0.6937, 0.4327, 0.7477], ["O", 0.8787, 0.8123, 0.7554], ["O", 0.571, 0.142, 0.8961], ["O", 0.8313, 0.6556, 0.9639], ["O", 0.1872, 0.3295, 0.646], ["Hf", 0.754, 0.6895, 0.8089], ["O", 0.8615, 0.1751, 0.9617], ["O", 0.6579, 0.5842, 0.7317], ["O", 0.6561, 0.82, 0.6419], ["O", 0.8674, 0.3699, 0.9142], ["O", 0.6549, 0.819, 0.9623], ["Hf", 0.1904, 0.7201, 0.9354], ["O", 0.6236, 0.2504, 0.8289], ["Hf", 0.2277, 0.9414, 0.8196], ["O", 0.7129, 0.5318, 0.8995], ["O", 0.8494, 0.9255, 0.809], ["Hf", 0.9858, 0.0173, 0.7717], ["Hf", 0.667, 0.788, 0.7436], ["O", 0.2098, 0.9399, 0.6992], ["Hf", 0.8719, 0.2241, 0.74], ["O", 0.1834, 0.3616, 0.9631], ["Hf", 0.8751, 0.977, 0.8528], ["Hf", 0.7865, 0.948, 0.6735], ["Hf", 0.6441, 0.1116, 0.8033], ["Hf", 0.6522, 0.1632, 0.6755], ["O", 0.7166, 0.3468, 0.7008], ["O", 0.9808, 0.4977, 0.6445], ["O", 0.1953, 0.5252, 0.8178], ["Nd", 0.7864, 0.2891, 0.8682], ["O", 0.4929, 0.8377, 0.7575], ["O", 0.337, 0.6959, 0.6438], ["O", 0.5091, 0.4956, 0.6427], ["O", 0.7884, 0.1284, 0.6442], ["O", 0.4833, 0.0195, 0.6986], ["Hf", 0.491, 0.1153, 0.9379], ["Hf", 0.4552, 0.2831, 0.8119], ["O", 0.9175, 0.4428, 0.7523], ["O", 0.0283, 0.2004, 0.9093], ["Hf", 0.0277, 0.3504, 0.9348], ["O", 0.5741, 0.4938, 0.8307], ["O", 0.8237, 0.6566, 0.6433], ["Nd", 0.4204, 0.5752, 0.6773], ["O", 0.5311, 0.9015, 0.8214], ["O", 0.3544, 0.1547, 0.9607], ["O", 0.9208, 0.5337, 0.8509], ["O", 0.994, 0.7768, 0.8201], ["Hf", 0.3184, 0.8582, 0.6724], ["O", 0.3536, 0.9, 0.9175], ["Hf", 0.8356, 0.5127, 0.6681], ["O", 0.0601, 0.3587, 0.7177], ["O", 0.1195, 0.0964, 0.7344], ["O", 0.1968, 0.8371, 0.86], ["Hf", 0.8183, 0.5117, 0.9348]]}, "definitions": "The barrier for holes is the channel's valence edge less the insulator's, and that for electrons is the insulator's conduction edge less the channel's. By our own rule, the glass's valence edge passes over one filled level for every 20 anions, which in oxides usually puts it 0.2 to 0.7 eV under the highest, and with nitrogen can put it further. Its conduction edge passes over up to as many empty levels that are spread over fewer than ten atoms.", "run_times": ["r²SCAN and HSE06 on the channel's crystal in our DFT code (8 atoms): 8 s on 16 vCPUs (Intel Xeon).", "melt, quench and vibrations of the glass with PET-MAD, 6 runs (97 atoms): 1,496 to 2,676 s each on 4 vCPUs (AMD EPYC).", "r²SCAN relaxation of the glass in our DFT code, 6 runs (97 atoms): 206 to 702 s each on 16 vCPUs (AMD EPYC, Intel Xeon).", "levels of the glass in our DFT code, once with HSE06 and twice with dielectric-dependent PBE0, 6 runs (97 atoms): 371 to 950 s each on 16 vCPUs (AMD EPYC, Intel Xeon).", "melt and quench of the insulator on the channel with PET-MAD, 10 runs (274 atoms): 667 to 1,677 s each on 16 vCPUs (AMD EPYC, Intel Xeon).", "r²SCAN relaxation of the stack in our DFT code, 10 runs (370 atoms): 301 to 1,087 s each on 16 vCPUs (AMD EPYC, Intel Xeon)."]}